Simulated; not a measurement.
{"formula": "K6AlP3", "space_group": "P2_1/m", "property": "electric field gradients and quadrupole couplings", "method": {"name": "r²SCAN+rVV10", "program": "dft", "known_error": "In our tests on 74 crystals, 83 quadrupole couplings of various elements lay typically 10% from the measured ones, and within 25% four times in five, though small ones can be far off."}, "notes": ["The gradients are for atoms at rest. Vzz is the tensor's principal value of largest size. A coupling is the size of eQVzz/h, for the isotope's tabulated quadrupole moment Q (Stone, IAEA, INDC(NDS)-0833, 2021). A site's number counts its element's sites in the structure's order."], "caution": "The crystal's structure or ground state is in some doubt; see the notes after the results.", "values": {"sites": {"K1": {"Vzz_1e21_V_per_m2": -1.24, "asymmetry": 0.76, "isotope": "39K", "quadrupole_coupling_size_MHz": 1.81, "highest_NQR_line_MHz": 0.986}, "K2": {"Vzz_1e21_V_per_m2": 0.7, "asymmetry": 0.74, "isotope": "39K", "quadrupole_coupling_size_MHz": 1.03, "highest_NQR_line_MHz": 0.558}, "K3": {"Vzz_1e21_V_per_m2": 0.91, "asymmetry": 0.17, "isotope": "39K", "quadrupole_coupling_size_MHz": 1.32, "highest_NQR_line_MHz": 0.666}, "K4": {"Vzz_1e21_V_per_m2": 2.55, "asymmetry": 0.57, "isotope": "39K", "quadrupole_coupling_size_MHz": 3.72, "highest_NQR_line_MHz": 1.96}, "K5": {"Vzz_1e21_V_per_m2": -1.42, "asymmetry": 0.07, "isotope": "39K", "quadrupole_coupling_size_MHz": 2.08, "highest_NQR_line_MHz": 1.04}, "K6": {"Vzz_1e21_V_per_m2": 3.25, "asymmetry": 0.0, "isotope": "39K", "quadrupole_coupling_size_MHz": 4.75, "highest_NQR_line_MHz": 2.37}, "Al": {"Vzz_1e21_V_per_m2": 5.33, "asymmetry": 0.17, "Vzz_axis": "along b", "isotope": "27Al", "quadrupole_coupling_size_MHz": 18.9, "highest_NQR_line_MHz": 5.64}, "P1": {"Vzz_1e21_V_per_m2": -3.75, "asymmetry": 0.1}, "P2": {"Vzz_1e21_V_per_m2": -2.66, "asymmetry": 0.24}, "P3": {"Vzz_1e21_V_per_m2": -3.85, "asymmetry": 0.17}}}, "structure": {"cell": {"a": 9.462, "b": 5.591, "c": 10.968, "beta": 100.67}, "sites": [["K", "2e", 0.0351, 0.25, 0.0716], ["K", "2e", 0.0555, 0.25, 0.4621], ["K", "2e", 0.3655, 0.25, 0.9811], ["K", "2e", 0.3888, 0.25, 0.3293], ["K", "2e", 0.4059, 0.25, 0.6326], ["K", "2e", 0.7586, 0.25, 0.221], ["Al", "2e", 0.8233, 0.25, 0.7209], ["P", "2e", 0.0707, 0.25, 0.7736], ["P", "2e", 0.6779, 0.25, 0.8744], ["P", "2e", 0.7126, 0.25, 0.5138]], "relaxed_in": "r²SCAN+rVV10", "starting_structure": "a guess, made by putting other elements into another crystal's structure, and relaxing or resizing it with learned potentials"}, "ground_state": {"method": "r²SCAN+rVV10", "program": "dft", "energy_above_hull_meV_per_atom": 0, "magnetic_order": "none"}, "notes_on_the_results": {"notes": ["By Löwdin's projections, Al's p orbital along the axis of Vzz holds 0.66 electrons, and the two across it 0.71 each on average. These counts move charge from anions to cations, so they compare only between sites with like neighbours, and to about 0.03 electron. In our tests an imbalance of under 0.2 electron followed the gradient poorly.", "The remaining notes are on the crystal's structure and ground state.", "At its size, the gap in r²SCAN+rVV10 is typically 20 to 40% too narrow, by our tests, and can be under half the real one."]}, "run_times": {"this_property": ["r²SCAN+rVV10 single point with electric field gradients (20 atoms, 72 k-points): 11 s on 16 vCPUs (AMD EPYC).", "r²SCAN+rVV10 single point (20 atoms, 72 k-points): 23 s on 16 vCPUs (Intel Xeon).", "Together these used 9.1 vCPU-minutes."]}}